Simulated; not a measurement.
{"formula": "CsTi3Bi5", "space_group": "P6/mmm", "property": "relaxed structure and ground state", "method": {"name": "LDA", "program": "dft", "in_general": "The crystal is relaxed with density functional theory in a plane-wave PAW code, using LDA, the local density approximation, with spin. DFT starts from a learned potential's guess (PET-MAD or PET-OMat) where that lies near the starting structure, and from the starting structure too where the guess goes far. A few collinear magnetic orders are tried wherever a moment survives, and the relaxation keeps the starting symmetry unless such an order lowers it. All this is at 0 K, for perfectly ordered crystals, without zero-point energy, spin–orbit coupling, a Hubbard U or long-range dispersion forces.", "caveats": ["Its PAW files were made for PBE, and in tests two programs' LDA formation energies typically differed by 0.01 eV per atom, and by 0.02 in oxides."]}, "values": {"volume_Å3_per_atom": 28.5, "density_g_per_cm3": 8.55, "formation_energy_eV_per_atom": -0.362, "band_gap_eV": 0.0, "magnetic_order": "none"}, "structure": {"cell": {"a": 5.676, "c": 9.193}, "sites": [["Cs", "1a", 0, 0, 0], ["Ti", "3g", 0.5, 0, 0.5], ["Bi", "1b", 0, 0, 0.5], ["Bi", "4h", "1/3", "2/3", 0.2381]], "relaxed_in": "LDA", "starting_structure": "a calculated one from the Open Quantum Materials Database", "before_relaxation": {"space_group": "P6/mmm", "cell": {"a": 5.799, "c": 9.372}, "sites": [["Cs", "1a", 0, 0, 0], ["Ti", "3g", 0.5, 0, 0.5], ["Bi", "1b", 0, 0, 0.5], ["Bi", "4h", "1/3", "2/3", 0.2387]]}}, "notes_on_the_results": {"notes": ["Relaxed CsTi₃Bi₅: space group P6/mmm, 9 atoms in the primitive cell, 28.50 Å³ per atom, 8.55 g/cm³", "Neighbours: Cs has 14 Bi (12 at 3.94 and 2 at 4.60 Å). Ti has 4 Ti at 2.84 Å and 6 Bi (2 at 2.84 and 4 at 2.91 Å). Bi1 has 6 Ti at 2.84 Å, 12 Bi at 4.07 Å and 2 Cs at 4.60 Å. Bi2 has 3 Ti at 2.91 Å, 3 Bi at 3.28 Å and 3 Cs at 3.94 Å.", "Formation energy: −0.362 eV per atom, from bcc Cs (space group Im-3m), ω-Ti (space group P6/mmm; LDA puts this form 24 meV per atom lower than hcp Ti) and rhombohedral Bi (space group R-3m).", "Magnetism: no moments. No lower state came from starting with parallel or opposed spins.", "Band gap (LDA): none, so it is a metal. The density of states at the Fermi level, averaged over about 0.1 eV, is 0.47 per eV per atom."]}, "run_times": {"this_calculation": ["The learned potential PET-MAD, first guess at the structure, which DFT may not use (9 atoms): 19 s on 4 vCPUs (AMD EPYC).", "LDA single point, 10 runs: from 14 s (9 atoms, 48 k-points, spin-polarised) to 34 s (18 atoms, 72 k-points, spin-polarised, light settings) on 4 vCPUs, summing to 3.6 min.", "LDA relaxation, 2 runs (9 atoms, 196 k-points): 23 s (2 steps) and 39 s (6 steps) on 4 vCPUs (Intel Xeon).", "LDA single point with band energies (9 atoms, 245 k-points, bands at 90 k-points): 36 s on 4 vCPUs (Intel Xeon).", "Together these used 22 vCPU-minutes."]}}